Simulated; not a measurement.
{"property": "core-level binding energies and their shifts (XPS)", "surface": "Ru(0001), with a quarter layer of O in hcp hollows (2×2)", "species": "Mo(C6H6)2 (bis(benzene)molybdenum), adsorbed whole. Its Mo is bonded to 1 O and 3 Ru of the surface; 1 of its H is bonded to 1 Ru of the surface; 1 of its C is bonded to 1 Ru of the surface. Within the adsorbate 7 Mo–C bonds opened. Within the slab 1 Ru–O bond opened.", "structure_from": "r²SCAN+rVV10 in our DFT code relaxed it, after a search with a learned potential. It's the lowest structure found in which the adsorbate stays whole, but the search also met a lower product of a reaction. In that functional it lies at -2.01 eV from the clean slab and the free adsorbate.", "series": ["Core levels after adsorption of compounds of Mo on Ru(0001), with a quarter layer of O in hcp hollows (2×2), changing the ligands", "Core levels after adsorption of Mo(C6H6)2 on metals with adsorbed O, changing the metal, with its usual cover of O", "Core levels after adsorption of Mo(C6H6)2 on the metals, nitrides and oxides that meet in selective deposition, changing the surface", "Core levels after adsorption of Mo(C6H6)2 on Ru(0001), changing how the surface is ended"], "slab": "The slab was cut from the bulk crystal, with 4 atomic layers. The lowest 2 are held at the bulk's places. Here its cell has 64 Ru, 4 O, Mo, 12 C and 12 H in all, on 1.01 nm², which makes 0.99 of the added species per nm².", "definition": "A binding energy is the energy that takes one electron out of that atom's core shell, with the other electrons relaxed and the nuclei held, as in the main line of an X-ray photoelectron spectrum (XPS). It counts from the Fermi level. For a shift from a gas, the clean face's work function is added. A shift is this line less the other, so that a positive one is a higher binding energy. Its initial-state part is the change in the depth of the shell's Kohn–Sham level without a hole, and its final-state part is the rest, which is negative where the hole is better screened. Satellites, multiplets and vibrations are left out.", "method": "Plane-wave PAW DFT in VASP 6.6.1, in r²SCAN, RPBE and PBEsol, all on that one structure, with a cutoff of 450 eV, real-space projectors, Gaussian smearing of 0.15 eV, a shifted 3×3 mesh, and the Coulomb kernel cut off across the vacuum. The PAW files are Ru, O, Mo_sv, C and H. Each energy is the difference of two self-consistent total energies, with and without the hole (ΔSCF). The hole is spherical and has no spin, and the rest of the core is frozen. The runs have no spin. The electron goes to the Fermi level. Our own classical correction, for a charge and its mirror image with the calculated dipole, takes out the repulsion of the hole's periodic images. Charges are Bader's, from critic2, and count the hole's own. They're only a rough guide to a shift, since a hole makes its atom's basin swell, and the border between two atoms of one element moves easily. So a species' gain of Bader electrons overstates what the hole draws from the slab, most of all where its atom is bonded to the surface. A bond here is a distance within about 0.4 Å of the sum of two covalent radii.", "scale": "The calculation gives only differences, so each functional is made to match one measured line of each element, which no shift depends on: Mo 3d5/2 at 227.9 eV from the Fermi level in molybdenum (as given by the X-Ray Data Booklet); C 1s at 290.84 eV in CH4 gas (as given by Wang and Chong, 2025); Ru 3d5/2 at 280 eV from the Fermi level in ruthenium (as given by the X-Ray Data Booklet); O 1s at 539.9 eV in H2O gas (as given by Ozaki et al., 2016).", "known_errors": "Our lab check was on faces of metals, clean and with atoms or small molecules. r²SCAN missed 19 measured shifts of the substrate's own top atoms by 0.07 eV on average, or 20% of their mean size (RPBE by 0.06 eV and PBEsol by 0.06 eV), and by 0.1 at most, and had the right sign in 15 of the 15 of 0.2 eV or more. It missed 34 binding energies by 0.20 eV on average, or 0.05% (RPBE by 0.26 eV and PBEsol by 0.27 eV), and by 0.7 at most. In a change of those from one species or surface to another it missed by 0.29 eV, or 23% of the changes' mean size. That met our own marks. It had no case like this one, with such a species on this sort of substrate, so these values' errors may be larger. A transition metal's own line in a compound is less sure: r²SCAN missed 6 measured shifts of Ti, Cr, Fe and Co between gases by 0.45 eV on average, or 18% (HSE06 by 0.30 eV). The scale of Mo is set in a metallic crystal, and carries over to other materials less well. On such scales r²SCAN's binding energies of gases were off from measurements by -0.1 to +0.1 eV for Sn, -1.2 to -0.3 eV for Ti, -1.1 to -0.3 eV for Cr, +0.3 to +0.4 eV for Fe and +0.2 to +0.9 eV for Co (at most 0.3%), and no other element was tested. A distance between such a line and another element's has that error too, and shifts between like compounds should be surer. On the molecules by which we chose the PAW files, r²SCAN's shifts differed on average from those of all-electron PySCF, whose whole core relaxes, by 0.17 eV for Mo (3%; 4 molecules; 0.04 eV in the final-state part alone), 0.05 eV for C (1%; 10 molecules; 0.03 eV in the final-state part alone), 0.34 eV for Ru (5%; 3 molecules; 0.07 eV in the final-state part alone) and 0.03 eV for O (2%; 8 molecules; 0.05 eV in the final-state part alone). In tests on Al, Cu or Ru, a line moved by 0.02 eV on average and 0.07 at most with the holes twice as far apart, at the same coverage (6 holes, in PBEsol); by 0.01 eV on average and 0.02 at most with a finer k-mesh (6 holes, in PBEsol); by 0.04 eV on average and 0.14 at most with a cutoff of 600 eV and exact projectors (6 holes, in r²SCAN). At the top of a tall species the holes' distance moved one by 0.11 eV. No thicker slab of a metal was tested. No shift of a surface species from a free molecule was checked against measurements, and such a one also has the error of the face's vacuum level. The lines are for this coverage, and include the field of the species in the other cells. In three PBEsol tests outside metals, a quarter of the coverage moved a line by 0.14 to 0.37 eV, or 14 to 27% of the species' change to the vacuum level. A line also depends on its structure: bonds 0.02 Å shorter moved one molecule's Hf 4f by 0.22 eV.", "doubts_on_the_structure": ["It counts as whole, but has 9 Mo–C bonds stretched by over 18%, and so has gone part of the way to a reaction."], "substrate": {"about": "Its own lines are of a hole in a supercell of 96 atoms of the bulk crystal, at the slab's calculated lattice. The scales' crystals have lattices of their own, so even a pure metal's line can differ a little from the one that sets its scale.", "binding_energy_eV": {"Ru 3d5/2": {"r²SCAN": 279.99, "RPBE": 280.0, "PBEsol": 279.99}}, "clean_face's_work_function_eV": {"r²SCAN": 5.21, "RPBE": 5.02, "PBEsol": 5.3}, "work_function_with_the_species_in_r²SCAN_eV": 3.68}, "lines": [{"line": "Mo 3d5/2", "atom": "Mo1", "which_is": "Mo in Mo(C6H6)2, bonded to 3 C, and to O and 3 Ru of the surface", "atoms_like_it_with_itself": 1, "bond_lengths_ang": {"C": [2.2, 2.4, 2.54], "surface O": [1.96], "surface Ru": [2.26, 2.59, 2.9]}, "height_over_the_clean_face's_outermost_heavy_atom_ang": 0.8, "binding_energy_eV": {"r²SCAN": 228.08, "RPBE": 228.03, "PBEsol": 228.04}, "shifts": [{"from": "free Mo(C6H6)2's Mo bonded to 12 C", "eV": {"r²SCAN": 0.87, "RPBE": 0.59, "PBEsol": 0.78}, "initial-state_part_in_r²SCAN_eV": 3.75, "final-state_part_in_r²SCAN_eV": -2.88}], "in_r²SCAN": {"bader_charge_without_and_with_the_hole_e": [1.2, 0.78], "species'_gain_of_bader_electrons_with_the_hole": 1.28, "correction_for_the_hole's_images_already_included_eV": 0.0}}, {"line": "C 1s", "atom": "C2", "which_is": "C in Mo(C6H6)2, bonded to H, 2 C and Mo, and to Ru of the surface", "atoms_like_it_with_itself": 1, "bond_lengths_ang": {"H": [1.16], "C": [1.44, 1.45], "Mo": [2.2], "surface Ru": [2.45]}, "height_over_the_clean_face's_outermost_heavy_atom_ang": 1.4, "binding_energy_eV": {"r²SCAN": 284.48, "RPBE": 284.48, "PBEsol": 284.59}, "shifts": [{"from": "free Mo(C6H6)2's C bonded to H, 2 C and Mo", "eV": {"r²SCAN": -0.26, "RPBE": -0.38, "PBEsol": -0.19}, "initial-state_part_in_r²SCAN_eV": 2.17, "final-state_part_in_r²SCAN_eV": -2.43}], "in_r²SCAN": {"bader_charge_without_and_with_the_hole_e": [-0.25, -1.24], "species'_gain_of_bader_electrons_with_the_hole": 0.83, "correction_for_the_hole's_images_already_included_eV": 0.0}}, {"line": "C 1s", "atom": "C3", "which_is": "C in Mo(C6H6)2, bonded to H, 2 C and Mo", "atoms_like_it_with_itself": 2, "bond_lengths_ang": {"H": [1.09], "C": [1.42, 1.45], "Mo": [2.4]}, "height_over_the_clean_face's_outermost_heavy_atom_ang": 2.1, "binding_energy_eV": {"r²SCAN": 283.89, "RPBE": 283.89, "PBEsol": 284.01}, "shifts": [{"from": "free Mo(C6H6)2's C bonded to H, 2 C and Mo", "eV": {"r²SCAN": -0.85, "RPBE": -0.97, "PBEsol": -0.77}, "initial-state_part_in_r²SCAN_eV": 1.49, "final-state_part_in_r²SCAN_eV": -2.34}], "in_r²SCAN": {"bader_charge_without_and_with_the_hole_e": [-0.24, -1.27], "species'_gain_of_bader_electrons_with_the_hole": 0.84, "range_of_the_like_atoms'_initial-state_shifts_from_this_one_eV": [0.0, 0.2], "correction_for_the_hole's_images_already_included_eV": -0.01}}, {"line": "C 1s", "atom": "C4", "which_is": "C in Mo(C6H6)2, bonded to H and 2 C", "atoms_like_it_with_itself": 9, "bond_lengths_ang": {"H": [1.08], "C": [1.37, 1.42]}, "height_over_the_clean_face's_outermost_heavy_atom_ang": 3.4, "binding_energy_eV": {"r²SCAN": 284.17, "RPBE": 284.12, "PBEsol": 284.19}, "shifts": [{"from": "free Mo(C6H6)2's C bonded to H, 2 C and Mo", "eV": {"r²SCAN": -0.57, "RPBE": -0.75, "PBEsol": -0.58}, "initial-state_part_in_r²SCAN_eV": 1.55, "final-state_part_in_r²SCAN_eV": -2.12}], "in_r²SCAN": {"bader_charge_without_and_with_the_hole_e": [0.01, -1.27], "species'_gain_of_bader_electrons_with_the_hole": 0.87, "range_of_the_like_atoms'_initial-state_shifts_from_this_one_eV": [-0.18, 0.19], "correction_for_the_hole's_images_already_included_eV": -0.02}}, {"line": "Ru 3d5/2", "atom": "Ru5", "which_is": "surface Ru bonded to H and 9 Ru, and to C and Mo of the species", "atoms_like_it_with_itself": 1, "bond_lengths_ang": {"H": [1.89], "Ru": "2.63 to 2.76", "species C": [2.45], "species Mo": [2.9]}, "height_over_the_clean_face's_outermost_heavy_atom_ang": -1.1, "binding_energy_eV": {"r²SCAN": 279.72, "RPBE": 279.74, "PBEsol": 279.77}, "shifts": [{"from": "the substrate's own line", "eV": {"r²SCAN": -0.27, "RPBE": -0.25, "PBEsol": -0.23}, "initial-state_part_in_r²SCAN_eV": -0.22, "final-state_part_in_r²SCAN_eV": -0.05}], "in_r²SCAN": {"bader_charge_without_and_with_the_hole_e": [0.03, -0.24], "correction_for_the_hole's_images_already_included_eV": 0.0}}, {"line": "O 1s", "atom": "O6", "which_is": "surface O bonded to 2 Ru, and to Mo of the species", "atoms_like_it_with_itself": 1, "bond_lengths_ang": {"Ru": [2.08, 2.12], "species Mo": [1.96]}, "height_over_the_clean_face's_outermost_heavy_atom_ang": 0.5, "binding_energy_eV": {"r²SCAN": 530.19, "RPBE": 530.27, "PBEsol": 530.51}, "in_r²SCAN": {"bader_charge_without_and_with_the_hole_e": [-0.97, -0.71], "correction_for_the_hole's_images_already_included_eV": 0.0}}, {"line": "Ru 3d5/2", "atom": "Ru7", "which_is": "surface Ru bonded to 9 Ru, and to Mo of the species", "atoms_like_it_with_itself": 1, "bond_lengths_ang": {"Ru": "2.54 to 2.93", "species Mo": [2.26]}, "height_over_the_clean_face's_outermost_heavy_atom_ang": -1.1, "binding_energy_eV": {"r²SCAN": 280.01, "RPBE": 279.99, "PBEsol": 279.97}, "shifts": [{"from": "the substrate's own line", "eV": {"r²SCAN": 0.01, "RPBE": 0.0, "PBEsol": -0.02}, "initial-state_part_in_r²SCAN_eV": -0.12, "final-state_part_in_r²SCAN_eV": 0.13}], "in_r²SCAN": {"bader_charge_without_and_with_the_hole_e": [-0.18, -0.48], "correction_for_the_hole's_images_already_included_eV": 0.0}}, {"line": "Ru 3d5/2", "atom": "Ru8", "which_is": "surface Ru bonded to O and 9 Ru, and to Mo of the species", "atoms_like_it_with_itself": 1, "bond_lengths_ang": {"O": [2.08], "Ru": "2.53 to 2.93", "species Mo": [2.59]}, "height_over_the_clean_face's_outermost_heavy_atom_ang": -1.1, "binding_energy_eV": {"r²SCAN": 280.0, "RPBE": 280.0, "PBEsol": 280.0}, "shifts": [{"from": "the substrate's own line", "eV": {"r²SCAN": 0.0, "RPBE": 0.0, "PBEsol": 0.01}, "initial-state_part_in_r²SCAN_eV": 0.07, "final-state_part_in_r²SCAN_eV": -0.07}], "in_r²SCAN": {"bader_charge_without_and_with_the_hole_e": [0.11, -0.19], "correction_for_the_hole's_images_already_included_eV": 0.0}}], "agreement_of_the_functionals": {"shifts_whose_sign_they_agree_on": 5, "shifts_whose_sign_they_disagree_on": 0, "other_shifts_within_0.1_eV_of_zero_in_one_or_more": 2, "their_mean_span": "0.13 eV, or 33% of the shifts' mean size"}, "clean_face's_top_atoms'_binding_energies_in_r²SCAN_eV": ["O bonded to 3 Ru, 0.0 Å deep: 530.12", "Ru bonded to O and 9 Ru, 1.1 Å deep: 280.10", "Ru bonded to 9 Ru, 1.2 Å deep: 279.49", "Ru bonded to 12 Ru, 3.2 Å deep: 280.20"], "structure": {"about": "In Å, with z along the outward normal. The atoms with lines are numbered, and the rest of the species and the slab's nearest atoms follow.", "cell_ang": [[10.788, 0.0, 0.0], [-5.394, 9.343, 0.0], [0.0, 0.0, 23.0]], "atoms": ["Mo1 0.00 0.00 0.00", "C2 -1.59 1.42 0.54", "C3 -1.99 0.26 1.30", "C4 -0.61 2.30 2.61", "Ru5 -1.71 1.35 -1.91", "O6 1.89 0.37 -0.36", "Ru7 -0.50 -1.08 -1.92", "Ru8 1.00 1.44 -1.90", "C -1.86 0.25 2.71", "C -0.84 2.41 1.26", "C -1.17 1.24 3.37", "H -2.31 -0.56 3.28", "H -2.69 -0.44 0.85", "H -2.37 1.85 -0.21", "H -0.47 3.28 0.73", "H -0.03 3.06 3.11", "H -1.05 1.21 4.44", "C 2.68 -2.89 1.38", "C 2.29 -1.63 1.78", "C 0.93 -1.33 1.95", "C -0.04 -2.32 1.68", "C 0.36 -3.59 1.26", "C 1.71 -3.88 1.14", "H 3.73 -3.13 1.25", "H 3.03 -0.85 1.95", "H 0.64 -0.40 2.42", "H -1.08 -2.12 1.86", "H -0.38 -4.35 1.06", "H 2.02 -4.88 0.87", "Ru 2.34 -0.98 -1.93", "O -1.74 4.48 -0.85", "O 3.64 4.45 -0.81", "O -4.47 -0.21 -0.80", "Ru 2.21 3.66 -1.96", "Ru -1.79 -3.26 -1.97", "Ru -3.07 -1.05 -1.97", "Ru -0.31 3.66 -1.98", "Ru -1.75 -0.22 -4.06", "Ru 3.62 1.34 -2.07", "Ru -0.42 -2.56 -4.09", "Ru -0.39 2.12 -4.05", "Ru 2.28 2.15 -4.09", "Ru -3.18 3.64 -1.97", "Ru 0.93 -3.29 -2.03", "Ru -3.11 2.12 -4.04", "Ru 0.94 -0.22 -4.07", "Ru -4.46 1.43 -1.95", "Ru 3.63 -3.20 -1.96", "Ru -5.72 3.64 -1.96"]}, "run_times": ["the ground state of a slab in VASP, in PBEsol and then RPBE and then r²SCAN (93 atoms): 3,050 s on 16 vCPUs (Intel Xeon).", "a core hole of a slab in VASP, in PBEsol and then RPBE and then r²SCAN, 8 runs (93 atoms): 1,874 to 2,808 s each on 16 vCPUs (AMD EPYC, Intel Xeon)."]}